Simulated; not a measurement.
{"formula": "V2MoO8", "space_group": "Cm", "property": "band gap", "method": {"name": "HSE06, without phonons or spin–orbit coupling, but for the values that name the coupling", "program": "dft", "known_error": "In our tests on 25 oxides of early transition metals to which it gave 2 to 4 eV, HSE06 missed the measured gap, mostly an edge of absorption, by 0.4 eV on average, and was usually too wide."}, "notes": ["Coordinates of k are in the reciprocal axes of the conventional cell."], "structure": {"cell": {"a": 18.887, "b": 3.633, "c": 4.149, "beta": 89.89}, "sites": [["V", "2a", 0, 0, 0], ["V", "2a", 0.3788, 0, 0.7864], ["Mo", "2a", 0.1889, 0, 0.8064], ["O", "2a", 0.0019, 0, 0.3804], ["O", "2a", 0.0907, 0, 0.891], ["O", "2a", 0.1891, 0, 0.3983], ["O", "2a", 0.2881, 0, 0.8865], ["O", "2a", 0.3781, 0, 0.4059], ["O", "2a", 0.4812, 0, 0.9015], ["O", "2a", 0.6897, 0, 0.9081], ["O", "2a", 0.8983, 0, 0.8864]], "relaxed_in": "r²SCAN+rVV10", "starting_structure": "a calculated one from the Alexandria database"}, "values": {"band_gap_eV": 2.29, "gap_type": "indirect", "valence_top_at": "zone-boundary point k = (0.5, 0.5, 0.5)", "conduction_bottom_at": "zone-boundary point k = (1, 0, 0)", "least_direct_gap_eV": 2.65, "least_direct_gap_at": "zone-boundary point k = (1, 0, 0.5)", "band_gap_with_spin_orbit_eV": 2.29}, "ground_state": {"method": "r²SCAN+rVV10", "program": "dft", "energy_above_hull_meV_per_atom": 27, "band_gap_eV": 1.32, "magnetic_order": "none"}, "notes_on_the_results": {"notes": ["Spin–orbit coupling doesn't change the gap in r²SCAN on this structure, and so is taken not to change HSE06's."]}, "run_times": {"this_property": ["HSE06 single point with band energies (11 atoms, 100 k-points, bands at 6 k-points): 30 s on 16 vCPUs (AMD EPYC).", "r²SCAN single point, 2 runs (11 atoms): 8 s (60 k-points) and 16 s (240 k-points) on 4 vCPUs (AMD EPYC).", "r²SCAN single point with band energies, 2 runs (11 atoms, 60 k-points): 16 s (bands at 72 k-points) and 24 s (bands at 130 k-points) on 4 vCPUs (AMD EPYC).", "r²SCAN+SOC single point with band energies (11 atoms, 60 k-points, with a search for the band edges over many further k-points): 17 s on 16 vCPUs (AMD EPYC).", "Together these used 17 vCPU-minutes.", "Of these, the runs added for a study of the band edges with spin–orbit coupling (methods run: r²SCAN, r²SCAN+SOC) used 8.8 vCPU-minutes.", "A calculation may also rest on runs that weren't added for it."]}}